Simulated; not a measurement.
{"material": "amorphous Hf₆₇Si₁₈Bi₁₅ oxide", "nominal_atomic_percent": {"Bi": 5.13, "Hf": 22.91, "O": 65.81, "Si": 6.15}, "how_its_cells_were_made": "The learned potential PET-MAD-S 1.6 cooled 6 melts of about 101 atoms (starting temperature 4200 to 4500 K) at 93 to 99 K/ps, with its pressure corrected to DFT's, to 45% of their starting temperature, and then to 300 K in a few ps. VASP, in r²SCAN+rVV10 without spin, then relaxed each glass's atoms and volume at 0 K. Springs kept the hot anions from pairing. So fast a quench leaves more disorder than a real glass has, and the composition may really crystallise or unmix.", "cell": "Number 4 of 6. One cell's values scatter about the glass's.", "atoms_in_the_cell": {"Bi": 4, "Hf": 23, "O": 66, "Si": 7}, "structure": {"method": "A learned potential's quench, last relaxed in r²SCAN+rVV10 by our DFT code.", "cubic_cell_side_angstrom": 11.034, "positions_angstrom": {"Bi": [[7.38, 9.99, 8.11], [6.78, 2.56, 5.96], [4.02, 10.89, 7.77], [3.6, 7.02, 1.42]], "Hf": [[9.71, 6.81, 9.06], [3.31, 3.29, 0.07], [10.18, 3.95, 3.54], [0.55, 4.26, 9.81], [3.48, 3.09, 7.71], [10.37, 1.93, 7.03], [3.9, 0.0, 3.32], [0.09, 5.09, 6.51], [4.37, 6.83, 7.03], [0.0, 7.57, 3.82], [5.56, 8.0, 4.26], [7.57, 6.69, 6.64], [5.07, 5.34, 9.54], [7.07, 7.03, 0.98], [6.98, 5.11, 3.81], [8.53, 4.57, 0.34], [1.5, 0.46, 9.99], [6.01, 9.98, 0.53], [0.35, 2.13, 1.17], [1.58, 1.58, 4.68], [9.89, 10.04, 4.96], [1.84, 7.83, 9.03], [9.51, 10.14, 1.09]], "O": [[2.8, 8.3, 6.78], [0.69, 2.63, 3.17], [10.1, 9.46, 2.92], [1.97, 7.0, 3.78], [10.57, 3.29, 5.47], [3.63, 6.95, 8.93], [0.21, 0.08, 0.48], [10.07, 3.82, 1.45], [8.08, 5.64, 2.11], [7.07, 4.82, 5.93], [0.17, 0.36, 8.37], [2.34, 1.54, 0.48], [4.8, 3.4, 9.66], [7.62, 0.26, 0.62], [2.65, 10.85, 6.01], [3.69, 9.14, 4.34], [10.94, 0.73, 5.44], [2.0, 5.4, 5.88], [6.13, 6.4, 8.07], [9.57, 4.71, 9.66], [0.93, 9.09, 4.99], [4.23, 6.47, 4.97], [9.48, 1.24, 1.92], [9.33, 5.89, 7.22], [7.28, 6.98, 4.62], [8.46, 2.0, 7.2], [8.67, 6.71, 10.79], [9.02, 10.31, 9.49], [5.71, 6.64, 2.69], [5.43, 0.37, 4.77], [3.04, 4.62, 3.49], [10.59, 5.68, 4.47], [4.46, 10.75, 1.47], [2.99, 1.34, 8.84], [1.47, 3.95, 0.62], [4.33, 4.85, 7.4], [0.4, 6.44, 10.36], [10.95, 8.65, 8.6], [3.54, 2.02, 3.84], [5.47, 3.83, 4.03], [5.8, 8.17, 6.28], [3.79, 5.44, 0.13], [0.09, 6.86, 1.96], [2.38, 9.8, 9.2], [0.69, 6.26, 8.07], [8.06, 10.79, 4.78], [4.41, 3.22, 1.7], [0.1, 3.59, 7.86], [2.41, 3.98, 9.2], [8.3, 3.6, 3.86], [1.97, 8.02, 0.19], [5.29, 8.01, 0.45], [6.95, 1.21, 2.87], [2.2, 2.53, 6.31], [10.44, 8.67, 0.17], [5.08, 1.89, 7.22], [9.63, 8.09, 5.2], [6.23, 9.61, 3.18], [7.55, 2.9, 0.82], [7.75, 8.89, 1.03], [0.15, 2.29, 10.17], [5.84, 10.15, 9.63], [1.98, 0.06, 3.4], [9.49, 10.22, 6.98], [8.21, 8.01, 8.17], [6.57, 5.39, 10.84]], "Si": [[6.74, 11.01, 3.92], [10.23, 10.09, 8.41], [2.46, 9.29, 5.49], [4.13, 3.41, 3.25], [2.76, 5.83, 4.53], [7.89, 1.55, 1.58], [0.42, 7.51, 0.56]]}}, "density": {"method": "The volume that VASP's r²SCAN+rVV10 gave after the learned potential's quench.", "known_error": "It was 4% from the measured density (root mean square) in 45 oxide glasses and dense films.", "g_per_cm3": 7.66}, "thermal_conductivity": {"method": "Calculated by the harmonic theory of Allen and Feldman, in r²SCAN+rVV10 without spin, by our plane-wave PAW DFT code. That relaxed the cell's atoms again at its volume, to 0.003 eV/Å, and found its force constants by perturbation theory, at 500 eV and Γ. They were interpolated to 4×4×4 wavevectors, with the long-ranged forces of the Born charges. A mode's diffusivity sums its couplings to the others by the heat flux, and we gave that sum's delta function a Gaussian's standard deviation of 1.1 meV, which is four spacings of the lower half of the modes. The modes have Bose–Einstein statistics, and the structure is frozen at every temperature. Anharmonicity, the long free paths of sound waves, any electrons' heat and a film's interfaces are left out.", "known_error": "It usually reads low, and it failed its check on films. For about 55 bulk oxide glasses at room temperature, it gave a median 0.8 of the measured value, and 0.65 to 1.1 for eight in ten. About a quarter of those were measured as diffusivities, which we multiplied by our own heat capacities. For 19 oxide and nitride films the median was 0.8 too, but that range was 0.5 to 1.6, and it predicted the changes between one laboratory's films no better than assuming none. In–Zn and In–Ga–Zn oxides read 0.45 to 0.75, and no oxide of Hf or Zr could be checked. Other temperatures are nearly unchecked, and the cold values can be much lower still, as Si₃N₄'s was at 100 K.", "at_300_k_w_per_m_k": 0.664, "along_x_y_and_z_at_300_k_w_per_m_k": [0.652, 0.677, 0.663], "by_temperature_w_per_m_k": {"100 K": 0.341, "150 K": 0.46, "200 K": 0.55, "250 K": 0.616, "300 K": 0.664, "400 K": 0.726, "500 K": 0.76, "600 K": 0.782}}, "dielectric_response": {"method": "Perturbation theory in r²SCAN+rVV10 by our DFT code, on a shifted 2×2×2 mesh, with the ions' part from the harmonic modes at Γ. One soft mode can dominate that part in a cell.", "known_error": "These weren't themselves checked against measurements. In 356 oxide cells both constants were a median 2% above those of a method in VASP, whose static constant erred by about 25% against measured oxides. That one was 1.6 to 1.8 times too high for five of nine films with much La or Zr, and only 0.4 to 0.6 of the four highest measured constants, those of Nb₂O₅, SrTa₂O₆, LaLuO₃ and a bismuth borate.", "electronic_dielectric_constant": 3.93, "static_dielectric_constant": 18.8, "mean_born_charges_e": {"Bi": 4.04, "Hf": 4.88, "O": -2.31, "Si": 3.48}}, "run_times": ["r²SCAN+rVV10 relaxation, perturbation theory with a field and Allen–Feldman sums in our DFT code (100 atoms): 831 s on 16 vCPUs (AMD EPYC)."]}